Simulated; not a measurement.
{"material": "amorphous ErYO₃ on GaN", "family": "amorphous insulators on GaN and silicon carbide", "design": {"channel": "GaN", "host": "Y", "guest": "Er", "share": 0.5, "nitrogen": 0}, "what": "one periodic stack of amorphous ErYO₃ and GaN(0001), with two interfaces", "formula": "Er21Ga120Y21H18N120O72", "method": "Quenched from the melt with the learned potential PET-MAD, and partly relaxed in r²SCAN (our DFT code) with the channel's inner planes held. The barriers use this stack's line-up, HSE06 edges for the channel, and dielectric-dependent PBE0 edges for the vibrating glass. The channel is two mirrored halves, whose backs are capped with hydrogen and face each other across a gap.", "check_against_measurements": {"summary": "Barriers for holes were compared with 18 photoemission values from three groups, mostly of simple oxides on GaN. A change of insulator within one group's values was 0.63 eV off, against 1.03 eV for predicting no change, but among the metal oxides alone it was hardly better than predicting no change. Barriers for electrons failed the same check (1.6 eV off, no better than no change), and oxynitrides, the interface's own dipole and the other properties are unchecked.", "properties": {"barrier for holes": {"bar": "missed, with an error in a change of 0.63 eV, where 0.5 was allowed and predicting no change gives 1.03", "least_change_taken_as_resolved": "0.65 eV"}}, "failed": {"barrier for electrons": "an error in a change of 1.63 eV, against a bar of 0.50 and 1.60 for predicting no change"}}, "known_limit": "Against 12 measured cases on GaN and SiC, ten of this method's conduction edges were within about 0.8 eV, as often high as low. MgO's was about 3 eV too low, and that of an oxide of Al and Ti 1.5 eV too high. So a change in the barrier for electrons between insulators was no better than predicting none. Where our DFT code holds a lanthanide's 4f shell in the core, it uses pslibrary's PAW files with an added f projector. That projector was set by agreement with VASP, so a repeat in VASP isn't wholly independent.", "caveats": ["The learned potential treated Er as Y. DFT has Er with its 4f shell in the core, so the edges leave out any 4f levels.", "By our own rule, a cell is partly crystallised if its cations' strongest Bragg peak is over half a perfect crystal's. Glassy ones have 0.15 to 0.4 of it, and some lie between.", "The hybrid's gaps of these glasses can miss those of real films by about 2 eV either way. Silica's is 9.9 eV against a measured 8.9 (Afanas'ev and Stesmans, 2000), and MgO's barriers on GaN are 2.3 eV for holes and 0.1 for electrons, against a measured 1.2 and 2.8 (Supardan and colleagues, 2019)."], "quench_ps": 13.8, "partly_crystallised": false, "strongest_bragg_peak_of_the_cations": 0.367, "barriers_ev": {"electrons": 1.103, "holes": 1.164}, "r2scan_gap_at_one_k_point_ev": 2.397, "largest_force_left_ev_angstrom": 0.209, "structure_from_learned_potential": {"lattice_angstrom": [[9.567, 5.524, 0.0], [-9.567, 5.524, 0.0], [0.0, 0.0, 48.241]], "sites_fractional": [["Ga", 0.9941, 0.494, 0.5826], ["Ga", 0.1708, 0.8348, 0.5733], ["Ga", 0.0056, 0.9988, 0.5818], ["Ga", 0.171, 0.3386, 0.583], ["Ga", 0.3382, 0.6677, 0.5835], ["Ga", 0.3328, 0.1765, 0.583], ["Ga", 0.5064, 0.5036, 0.581], ["Ga", 0.6713, 0.8347, 0.5823], ["Ga", 0.4971, 0.0007, 0.5799], ["Ga", 0.6629, 0.3312, 0.5835], ["Ga", 0.8403, 0.6656, 0.5821], ["Ga", 0.8359, 0.1637, 0.581], ["N", 0.1672, 0.664, 0.5693], ["N", 0.3324, 0.0075, 0.5673], ["N", 0.1665, 0.1705, 0.5684], ["N", 0.3368, 0.5028, 0.5687], ["N", 0.5022, 0.8337, 0.5686], ["N", 0.5016, 0.3346, 0.568], ["N", 0.6749, 0.6706, 0.5684], ["N", 0.8377, 0.9978, 0.5683], ["N", 0.6678, 0.1659, 0.5686], ["N", 0.8306, 0.4959, 0.5686], ["N", 0.0027, 0.8327, 0.5671], ["N", 0.0028, 0.3332, 0.5683], ["Ga", 0.1667, 0.6636, 0.5275], ["Ga", 0.3351, 0.0035, 0.5267], ["Ga", 0.1669, 0.1677, 0.5282], ["Ga", 0.3335, 0.4998, 0.5283], ["Ga", 0.5005, 0.8328, 0.5281], ["Ga", 0.5007, 0.3335, 0.528], ["Ga", 0.6678, 0.6673, 0.5281], ["Ga", 0.8336, 0.9995, 0.528], ["Ga", 0.6676, 0.1676, 0.5281], ["Ga", 0.8324, 0.499, 0.5283], ["Ga", 0.998, 0.8332, 0.5267], ["Ga", 0.0008, 0.333, 0.5281], ["N", 0.0, 0.5, 0.5145], ["N", 0.1667, 0.8333, 0.5145], ["N", 0.0, 0.0, 0.5145], ["N", 0.1667, 0.3333, 0.5145], ["N", 0.3333, 0.6667, 0.5145], ["N", 0.3333, 0.1667, 0.5145], ["N", 0.5, 0.5, 0.5145], ["N", 0.6667, 0.8333, 0.5145], ["N", 0.5, 0.0, 0.5145], ["N", 0.6667, 0.3333, 0.5145], ["N", 0.8333, 0.6667, 0.5145], ["N", 0.8333, 0.1667, 0.5145], ["Ga", 0.0, 0.5, 0.4739], ["Ga", 0.1667, 0.8333, 0.4739], ["Ga", 0.0, 0.0, 0.4739], ["Ga", 0.1667, 0.3333, 0.4739], ["Ga", 0.3333, 0.6667, 0.4739], ["Ga", 0.3333, 0.1667, 0.4739], ["Ga", 0.5, 0.5, 0.4739], ["Ga", 0.6667, 0.8333, 0.4739], ["Ga", 0.5, 0.0, 0.4739], ["Ga", 0.6667, 0.3333, 0.4739], ["Ga", 0.8333, 0.6667, 0.4739], ["Ga", 0.8333, 0.1667, 0.4739], ["N", 0.1667, 0.6667, 0.4607], ["N", 0.3333, 1.0, 0.4607], ["N", 0.1667, 0.1667, 0.4607], ["N", 0.3333, 0.5, 0.4607], ["N", 0.5, 0.8333, 0.4607], ["N", 0.5, 0.3333, 0.4607], ["N", 0.6667, 0.6667, 0.4607], ["N", 0.8333, 1.0, 0.4607], ["N", 0.6667, 0.1667, 0.4607], ["N", 0.8333, 0.5, 0.4607], ["N", 0.0, 0.8333, 0.4607], ["N", 1.0, 0.3333, 0.4607], ["Ga", 0.1667, 0.6667, 0.4201], ["Ga", 0.3333, 1.0, 0.4201], ["Ga", 0.1667, 0.1667, 0.4201], ["Ga", 0.3333, 0.5, 0.4201], ["Ga", 0.5, 0.8333, 0.4201], ["Ga", 0.5, 0.3333, 0.4201], ["Ga", 0.6667, 0.6667, 0.4201], ["Ga", 0.8333, 1.0, 0.4201], ["Ga", 0.6667, 0.1667, 0.4201], ["Ga", 0.8333, 0.5, 0.4201], ["Ga", 0.0, 0.8333, 0.4201], ["Ga", 1.0, 0.3333, 0.4201], ["N", 0.0, 0.5, 0.4068], ["N", 0.1667, 0.8333, 0.4068], ["N", 0.0, 0.0, 0.4068], ["N", 0.1667, 0.3333, 0.4068], ["N", 0.3333, 0.6667, 0.4068], ["N", 0.3333, 0.1667, 0.4068], ["N", 0.5, 0.5, 0.4068], ["N", 0.6667, 0.8333, 0.4068], ["N", 0.5, 0.0, 0.4068], ["N", 0.6667, 0.3333, 0.4068], ["N", 0.8333, 0.6667, 0.4068], ["N", 0.8333, 0.1667, 0.4068], ["Ga", 0.0, 0.5, 0.3663], ["Ga", 0.1667, 0.8333, 0.3663], ["Ga", 0.0, 0.0, 0.3663], ["Ga", 0.1667, 0.3333, 0.3663], ["Ga", 0.3333, 0.6667, 0.3663], ["Ga", 0.3333, 0.1667, 0.3663], ["Ga", 0.5, 0.5, 0.3663], ["Ga", 0.6667, 0.8333, 0.3663], ["Ga", 0.5, 0.0, 0.3663], ["Ga", 0.6667, 0.3333, 0.3663], ["Ga", 0.8333, 0.6667, 0.3663], ["Ga", 0.8333, 0.1667, 0.3663], ["N", 0.1667, 0.6667, 0.353], ["N", 0.3333, 1.0, 0.353], ["N", 0.1667, 0.1667, 0.353], ["N", 0.3333, 0.5, 0.353], ["N", 0.5, 0.8333, 0.353], ["N", 0.5, 0.3333, 0.353], ["N", 0.6667, 0.6667, 0.353], ["N", 0.8333, 1.0, 0.353], ["N", 0.6667, 0.1667, 0.353], ["N", 0.8333, 0.5, 0.353], ["N", 0.0, 0.8333, 0.353], ["N", 1.0, 0.3333, 0.353], ["H", 0.3333, 1.0, 0.3319], ["H", 0.1667, 0.1667, 0.3319], ["H", 0.3333, 0.5, 0.3319], ["H", 0.5, 0.8333, 0.3319], ["H", 0.6667, 0.6667, 0.3319], ["H", 0.6667, 0.1667, 0.3319], ["H", 0.8333, 0.5, 0.3319], ["H", 0.0, 0.8333, 0.3319], ["H", 1.0, 0.3333, 0.3319], ["Ga", 0.0014, 0.5071, 0.9996], ["Ga", 0.169, 0.839, 0.0007], ["Ga", 0.9916, 0.9991, 0.0012], ["Ga", 0.177, 0.3372, 0.9986], ["Ga", 0.3292, 0.6638, 1.0], ["Ga", 0.3385, 0.1709, 0.0097], ["Ga", 0.5084, 0.5058, 0.0001], ["Ga", 0.6599, 0.8357, 0.9975], ["Ga", 0.506, 0.0085, 0.0011], ["Ga", 0.6705, 0.3372, 0.9995], ["Ga", 0.8337, 0.6716, 0.9974], ["Ga", 0.8409, 0.1743, 0.9967], ["N", 0.1677, 0.6719, 0.0137], ["N", 0.3368, 0.003, 0.015], ["N", 0.1667, 0.166, 0.0133], ["N", 0.339, 0.5022, 0.0135], ["N", 0.4957, 0.8346, 0.0129], ["N", 0.5048, 0.3376, 0.0146], ["N", 0.6715, 0.6757, 0.0129], ["N", 0.8275, 0.0037, 0.0126], ["N", 0.6755, 0.1735, 0.0132], ["N", 0.834, 0.5062, 0.0128], ["N", 0.9994, 0.8356, 0.0132], ["N", 0.0078, 0.3388, 0.0117], ["Ga", 0.1669, 0.6668, 0.0538], ["Ga", 0.3336, 0.9977, 0.0554], ["Ga", 0.1642, 0.1667, 0.0548], ["Ga", 0.3341, 0.5004, 0.0536], ["Ga", 0.4998, 0.8328, 0.0533], ["Ga", 0.5037, 0.3368, 0.0552], ["Ga", 0.6686, 0.6691, 0.0531], ["Ga", 0.8308, 0.0005, 0.0531], ["Ga", 0.6691, 0.168, 0.0534], ["Ga", 0.834, 0.5017, 0.0532], ["Ga", 0.999, 0.8325, 0.0535], ["Ga", 0.0003, 0.3337, 0.0527], ["N", 0.0, 0.5, 0.0671], ["N", 0.1667, 0.8333, 0.0671], ["N", 0.0, 0.0, 0.0671], ["N", 0.1667, 0.3333, 0.0671], ["N", 0.3333, 0.6667, 0.0671], ["N", 0.3333, 0.1667, 0.0671], ["N", 0.5, 0.5, 0.0671], ["N", 0.6667, 0.8333, 0.0671], ["N", 0.5, 0.0, 0.0671], ["N", 0.6667, 0.3333, 0.0671], ["N", 0.8333, 0.6667, 0.0671], ["N", 0.8333, 0.1667, 0.0671], ["Ga", 0.0, 0.5, 0.1077], ["Ga", 0.1667, 0.8333, 0.1077], ["Ga", 0.0, 0.0, 0.1077], ["Ga", 0.1667, 0.3333, 0.1077], ["Ga", 0.3333, 0.6667, 0.1077], ["Ga", 0.3333, 0.1667, 0.1077], ["Ga", 0.5, 0.5, 0.1077], ["Ga", 0.6667, 0.8333, 0.1077], ["Ga", 0.5, 0.0, 0.1077], ["Ga", 0.6667, 0.3333, 0.1077], ["Ga", 0.8333, 0.6667, 0.1077], ["Ga", 0.8333, 0.1667, 0.1077], ["N", 0.1667, 0.6667, 0.1209], ["N", 0.3333, 1.0, 0.1209], ["N", 0.1667, 0.1667, 0.1209], ["N", 0.3333, 0.5, 0.1209], ["N", 0.5, 0.8333, 0.1209], ["N", 0.5, 0.3333, 0.1209], ["N", 0.6667, 0.6667, 0.1209], ["N", 0.8333, 1.0, 0.1209], ["N", 0.6667, 0.1667, 0.1209], ["N", 0.8333, 0.5, 0.1209], ["N", 0.0, 0.8333, 0.1209], ["N", 1.0, 0.3333, 0.1209], ["Ga", 0.1667, 0.6667, 0.1615], ["Ga", 0.3333, 1.0, 0.1615], ["Ga", 0.1667, 0.1667, 0.1615], ["Ga", 0.3333, 0.5, 0.1615], ["Ga", 0.5, 0.8333, 0.1615], ["Ga", 0.5, 0.3333, 0.1615], ["Ga", 0.6667, 0.6667, 0.1615], ["Ga", 0.8333, 1.0, 0.1615], ["Ga", 0.6667, 0.1667, 0.1615], ["Ga", 0.8333, 0.5, 0.1615], ["Ga", 0.0, 0.8333, 0.1615], ["Ga", 1.0, 0.3333, 0.1615], ["N", 0.0, 0.5, 0.1748], ["N", 0.1667, 0.8333, 0.1748], ["N", 0.0, 0.0, 0.1748], ["N", 0.1667, 0.3333, 0.1748], ["N", 0.3333, 0.6667, 0.1748], ["N", 0.3333, 0.1667, 0.1748], ["N", 0.5, 0.5, 0.1748], ["N", 0.6667, 0.8333, 0.1748], ["N", 0.5, 0.0, 0.1748], ["N", 0.6667, 0.3333, 0.1748], ["N", 0.8333, 0.6667, 0.1748], ["N", 0.8333, 0.1667, 0.1748], ["Ga", 0.0, 0.5, 0.2154], ["Ga", 0.1667, 0.8333, 0.2154], ["Ga", 0.0, 0.0, 0.2154], ["Ga", 0.1667, 0.3333, 0.2154], ["Ga", 0.3333, 0.6667, 0.2154], ["Ga", 0.3333, 0.1667, 0.2154], ["Ga", 0.5, 0.5, 0.2154], ["Ga", 0.6667, 0.8333, 0.2154], ["Ga", 0.5, 0.0, 0.2154], ["Ga", 0.6667, 0.3333, 0.2154], ["Ga", 0.8333, 0.6667, 0.2154], ["Ga", 0.8333, 0.1667, 0.2154], ["N", 0.1667, 0.6667, 0.2286], ["N", 0.3333, 1.0, 0.2286], ["N", 0.1667, 0.1667, 0.2286], ["N", 0.3333, 0.5, 0.2286], ["N", 0.5, 0.8333, 0.2286], ["N", 0.5, 0.3333, 0.2286], ["N", 0.6667, 0.6667, 0.2286], ["N", 0.8333, 1.0, 0.2286], ["N", 0.6667, 0.1667, 0.2286], ["N", 0.8333, 0.5, 0.2286], ["N", 0.0, 0.8333, 0.2286], ["N", 1.0, 0.3333, 0.2286], ["H", 0.3333, 1.0, 0.2498], ["H", 0.1667, 0.1667, 0.2498], ["H", 0.3333, 0.5, 0.2498], ["H", 0.5, 0.8333, 0.2498], ["H", 0.6667, 0.6667, 0.2498], ["H", 0.6667, 0.1667, 0.2498], ["H", 0.8333, 0.5, 0.2498], ["H", 0.0, 0.8333, 0.2498], ["H", 1.0, 0.3333, 0.2498], ["O", 0.0091, 0.5254, 0.962], ["Er", 0.6003, 0.3923, 0.7087], ["Y", 0.053, 0.1349, 0.7674], ["O", 0.8605, 0.203, 0.9577], ["Y", 0.9528, 0.8375, 0.8757], ["O", 0.4682, 0.2743, 0.7953], ["Er", 0.2435, 0.6175, 0.8851], ["O", 0.1657, 0.7224, 0.7377], ["O", 0.0801, 0.1361, 0.684], ["O", 0.1244, 0.527, 0.8453], ["O", 0.864, 0.642, 0.9013], ["O", 0.6686, 0.8341, 0.621], ["O", 0.3685, 0.8195, 0.8601], ["Er", 0.5112, 0.8635, 0.6415], ["Y", 0.4036, 0.5332, 0.9362], ["O", 0.0405, 0.4088, 0.7471], ["O", 0.0333, 0.9921, 0.6192], ["O", 0.9828, 0.0137, 0.9635], ["Er", 0.0892, 0.3288, 0.8269], ["O", 0.9122, 0.917, 0.7536], ["O", 0.1834, 0.2397, 0.8508], ["Y", 0.2617, 0.1278, 0.7046], ["O", 0.1816, 0.3498, 0.6221], ["Er", 0.8218, 0.8613, 0.9363], ["O", 0.3721, 0.5774, 0.7479], ["O", 0.1163, 0.6897, 0.6661], ["O", 0.7889, 0.3827, 0.8326], ["O", 0.7856, 0.8834, 0.8902], ["O", 0.6235, 0.086, 0.6643], ["Y", 0.6829, 0.4885, 0.9312], ["O", 0.4349, 0.246, 0.736], ["O", 0.7269, 0.343, 0.9051], ["Er", 0.8239, 0.2631, 0.7519], ["O", 0.1799, 0.0316, 0.7792], ["O", 0.6541, 0.0497, 0.8435], ["O", 0.3704, 0.9954, 0.8104], ["O", 0.5817, 0.536, 0.7364], ["Y", 0.6185, 0.0201, 0.7071], ["O", 0.4306, 0.9914, 0.7262], ["Er", 0.1807, 0.0567, 0.9454], ["O", 0.3244, 0.1492, 0.9122], ["O", 0.9769, 0.4671, 0.6198], ["Er", 0.0534, 0.8367, 0.6481], ["O", 0.6409, 0.1355, 0.7808], ["O", 0.1996, 0.2529, 0.7347], ["O", 0.0382, 0.9086, 0.917], ["O", 0.3137, 0.6431, 0.9619], ["O", 0.6718, 0.8396, 0.7186], ["O", 0.4443, 0.9757, 0.6163], ["Er", 0.7021, 0.7367, 0.7603], ["O", 0.5317, 0.5226, 0.6183], ["Y", 0.0204, 0.1569, 0.6414], ["Y", 0.5917, 0.8899, 0.8773], ["Y", 0.0559, 0.3834, 0.9391], ["O", 0.9222, 0.1763, 0.7966], ["Y", 0.8866, 0.5713, 0.8083], ["O", 0.6408, 0.7975, 0.7962], ["Y", 0.0537, 0.8204, 0.7585], ["O", 0.5067, 0.0308, 0.9639], ["O", 0.339, 0.6712, 0.6216], ["O", 0.2442, 0.8043, 0.9108], ["O", 0.1861, 0.8755, 0.9634], ["O", 0.8423, 0.6877, 0.9585], ["Er", 0.8057, 0.2878, 0.6439], ["O", 0.518, 0.4779, 0.9057], ["O", 0.1018, 0.6814, 0.7933], ["O", 0.6388, 0.8359, 0.9594], ["Y", 0.4515, 0.134, 0.6448], ["Er", 0.2547, 0.8246, 0.6993], ["O", 0.2038, 0.3336, 0.961], ["Y", 0.3837, 0.3983, 0.6486], ["Er", 0.7074, 0.0062, 0.8042], ["Er", 0.2012, 0.5964, 0.7637], ["O", 0.5455, 0.0107, 0.906], ["O", 0.8807, 0.8258, 0.6705], ["Er", 0.3524, 0.0047, 0.8849], ["O", 0.171, 0.9503, 0.8549], ["O", 0.6443, 0.3032, 0.6212], ["Er", 0.7102, 0.6841, 0.6425], ["O", 0.263, 0.9849, 0.6689], ["O", 0.2186, 0.3137, 0.7946], ["Y", 0.3921, 0.3849, 0.7623], ["O", 0.7127, 0.2778, 0.7174], ["O", 0.4449, 0.8056, 0.6851], ["O", 0.8403, 0.6541, 0.7728], ["O", 0.0996, 0.9175, 0.7167], ["Y", 0.0879, 0.3245, 0.707], ["O", 0.4524, 0.7153, 0.9072], ["O", 0.2292, 0.4203, 0.9057], ["Y", 0.5846, 0.1995, 0.8271], ["Er", 0.675, 0.1824, 0.9363], ["Y", 0.2107, 0.8008, 0.831], ["Er", 0.4269, 0.0898, 0.7668], ["Y", 0.1547, 0.533, 0.6477], ["O", 0.339, 0.2084, 0.6204], ["Er", 0.041, 0.7009, 0.9334], ["O", 0.6653, 0.3355, 0.9621], ["O", 0.5387, 0.5042, 0.9634], ["O", 0.574, 0.5565, 0.6765], ["Y", 0.3448, 0.3111, 0.8847], ["Y", 0.8789, 0.4827, 0.8753], ["O", 0.2779, 0.4773, 0.681], ["Er", 0.9063, 0.9468, 0.7079], ["O", 0.8782, 0.6841, 0.6195], ["O", 0.9547, 0.6831, 0.8457], ["O", 0.4354, 0.2037, 0.8565], ["O", 0.8744, 0.133, 0.7264], ["Er", 0.4185, 0.8421, 0.9396], ["O", 0.4403, 0.2735, 0.6772], ["O", 0.0404, 0.5212, 0.9061], ["Er", 0.2721, 0.1424, 0.8216], ["O", 0.8441, 0.1512, 0.619], ["O", 0.9869, 0.3231, 0.6678], ["Y", 0.4766, 0.6368, 0.7064]]}, "structure_after_r2scan": {"lattice_angstrom": [[9.567, 5.524, 0.0], [-9.567, 5.524, 0.0], [0.0, 0.0, 48.241]], "sites_fractional": [["Ga", 0.9887, 0.4896, 0.5836], ["Ga", 0.1697, 0.8336, 0.5741], ["Ga", 0.0038, 0.9967, 0.5825], ["Ga", 0.1673, 0.3346, 0.5827], ["Ga", 0.3334, 0.6639, 0.5831], ["Ga", 0.3311, 0.1736, 0.5824], ["Ga", 0.5049, 0.5022, 0.5808], ["Ga", 0.6681, 0.8329, 0.5827], ["Ga", 0.4941, 0.9985, 0.5801], ["Ga", 0.6605, 0.3282, 0.5846], ["Ga", 0.8378, 0.6643, 0.5826], ["Ga", 0.8323, 0.1627, 0.5824], ["N", 0.1628, 0.6609, 0.5696], ["N", 0.3311, 0.0058, 0.567], ["N", 0.1641, 0.1675, 0.5684], ["N", 0.3343, 0.4998, 0.5687], ["N", 0.4993, 0.8314, 0.5688], ["N", 0.5009, 0.3333, 0.5682], ["N", 0.6733, 0.6702, 0.5685], ["N", 0.8355, 0.9972, 0.5692], ["N", 0.6654, 0.164, 0.5691], ["N", 0.8274, 0.4942, 0.5692], ["N", 0.001, 0.8311, 0.5675], ["N", 0.9992, 0.3307, 0.5687], ["Ga", 0.1659, 0.6632, 0.5278], ["Ga", 0.3347, 0.0031, 0.5267], ["Ga", 0.1665, 0.1673, 0.5283], ["Ga", 0.3333, 0.4994, 0.5283], ["Ga", 0.5004, 0.8327, 0.5282], ["Ga", 0.501, 0.3334, 0.5282], ["Ga", 0.6678, 0.6676, 0.5282], ["Ga", 0.8335, 0.9998, 0.5285], ["Ga", 0.6675, 0.1676, 0.5285], ["Ga", 0.8318, 0.4986, 0.5287], ["Ga", 0.998, 0.8332, 0.5271], ["Ga", 0.0001, 0.3326, 0.5284], ["N", 0.0, 0.5, 0.5145], ["N", 0.1667, 0.8333, 0.5145], ["N", 0.0, 0.0, 0.5145], ["N", 0.1667, 0.3333, 0.5145], ["N", 0.3333, 0.6667, 0.5145], ["N", 0.3333, 0.1667, 0.5145], ["N", 0.5, 0.5, 0.5145], ["N", 0.6667, 0.8333, 0.5145], ["N", 0.5, 0.0, 0.5145], ["N", 0.6667, 0.3333, 0.5145], ["N", 0.8333, 0.6667, 0.5145], ["N", 0.8333, 0.1667, 0.5145], ["Ga", 0.0, 0.5, 0.4739], ["Ga", 0.1667, 0.8333, 0.4739], ["Ga", 0.0, 0.0, 0.4739], ["Ga", 0.1667, 0.3333, 0.4739], ["Ga", 0.3333, 0.6667, 0.4739], ["Ga", 0.3333, 0.1667, 0.4739], ["Ga", 0.5, 0.5, 0.4739], ["Ga", 0.6667, 0.8333, 0.4739], ["Ga", 0.5, 0.0, 0.4739], ["Ga", 0.6667, 0.3333, 0.4739], ["Ga", 0.8333, 0.6667, 0.4739], ["Ga", 0.8333, 0.1667, 0.4739], ["N", 0.1667, 0.6667, 0.4607], ["N", 0.3333, 1.0, 0.4607], ["N", 0.1667, 0.1667, 0.4607], ["N", 0.3333, 0.5, 0.4607], ["N", 0.5, 0.8333, 0.4607], ["N", 0.5, 0.3333, 0.4607], ["N", 0.6667, 0.6667, 0.4607], ["N", 0.8333, 1.0, 0.4607], ["N", 0.6667, 0.1667, 0.4607], ["N", 0.8333, 0.5, 0.4607], ["N", 0.0, 0.8333, 0.4607], ["N", 1.0, 0.3333, 0.4607], ["Ga", 0.1667, 0.6667, 0.4201], ["Ga", 0.3333, 1.0, 0.4201], ["Ga", 0.1667, 0.1667, 0.4201], ["Ga", 0.3333, 0.5, 0.4201], ["Ga", 0.5, 0.8333, 0.4201], ["Ga", 0.5, 0.3333, 0.4201], ["Ga", 0.6667, 0.6667, 0.4201], ["Ga", 0.8333, 1.0, 0.4201], ["Ga", 0.6667, 0.1667, 0.4201], ["Ga", 0.8333, 0.5, 0.4201], ["Ga", 0.0, 0.8333, 0.4201], ["Ga", 1.0, 0.3333, 0.4201], ["N", 0.0, 0.5, 0.4068], ["N", 0.1667, 0.8333, 0.4068], ["N", 0.0, 0.0, 0.4068], ["N", 0.1667, 0.3333, 0.4068], ["N", 0.3333, 0.6667, 0.4068], ["N", 0.3333, 0.1667, 0.4068], ["N", 0.5, 0.5, 0.4068], ["N", 0.6667, 0.8333, 0.4068], ["N", 0.5, 0.0, 0.4068], ["N", 0.6667, 0.3333, 0.4068], ["N", 0.8333, 0.6667, 0.4068], ["N", 0.8333, 0.1667, 0.4068], ["Ga", 0.0, 0.5, 0.3663], ["Ga", 0.1667, 0.8333, 0.3663], ["Ga", 0.0, 0.0, 0.3663], ["Ga", 0.1667, 0.3333, 0.3663], ["Ga", 0.3333, 0.6667, 0.3663], ["Ga", 0.3333, 0.1667, 0.3663], ["Ga", 0.5, 0.5, 0.3663], ["Ga", 0.6667, 0.8333, 0.3663], ["Ga", 0.5, 0.0, 0.3663], ["Ga", 0.6667, 0.3333, 0.3663], ["Ga", 0.8333, 0.6667, 0.3663], ["Ga", 0.8333, 0.1667, 0.3663], ["N", 0.1667, 0.6667, 0.353], ["N", 0.3333, 1.0, 0.353], ["N", 0.1667, 0.1667, 0.353], ["N", 0.3333, 0.5, 0.353], ["N", 0.5, 0.8333, 0.353], ["N", 0.5, 0.3333, 0.353], ["N", 0.6667, 0.6667, 0.353], ["N", 0.8333, 1.0, 0.353], ["N", 0.6667, 0.1667, 0.353], ["N", 0.8333, 0.5, 0.353], ["N", 0.0, 0.8333, 0.353], ["N", 1.0, 0.3333, 0.353], ["H", 0.3333, 1.0, 0.3319], ["H", 0.1667, 0.1667, 0.3319], ["H", 0.3333, 0.5, 0.3319], ["H", 0.5, 0.8333, 0.3319], ["H", 0.6667, 0.6667, 0.3319], ["H", 0.6667, 0.1667, 0.3319], ["H", 0.8333, 0.5, 0.3319], ["H", 0.0, 0.8333, 0.3319], ["H", 1.0, 0.3333, 0.3319], ["Ga", 0.9998, 0.5032, 0.9995], ["Ga", 0.1658, 0.8336, 0.0008], ["Ga", 0.9917, 0.998, 0.0003], ["Ga", 0.1736, 0.3365, 0.9987], ["Ga", 0.3295, 0.6618, 0.9999], ["Ga", 0.3363, 0.1698, 0.0091], ["Ga", 0.5067, 0.5041, 0.9997], ["Ga", 0.6598, 0.8349, 0.9971], ["Ga", 0.5015, 0.004, 0.0005], ["Ga", 0.667, 0.3333, 0.9993], ["Ga", 0.8318, 0.6684, 0.9971], ["Ga", 0.8365, 0.1704, 0.997], ["N", 0.1666, 0.668, 0.0136], ["N", 0.3335, 0.0008, 0.0144], ["N", 0.1647, 0.1652, 0.013], ["N", 0.3375, 0.4997, 0.0135], ["N", 0.4955, 0.833, 0.0128], ["N", 0.5034, 0.3362, 0.0144], ["N", 0.6703, 0.6738, 0.0125], ["N", 0.828, 0.0019, 0.0123], ["N", 0.6711, 0.1693, 0.013], ["N", 0.8319, 0.5028, 0.0124], ["N", 0.9977, 0.8335, 0.0129], ["N", 0.0039, 0.3352, 0.0119], ["Ga", 0.1668, 0.6663, 0.0537], ["Ga", 0.3335, 0.9976, 0.055], ["Ga", 0.1638, 0.1666, 0.0545], ["Ga", 0.3341, 0.5002, 0.0536], ["Ga", 0.4999, 0.8326, 0.0532], ["Ga", 0.5034, 0.3367, 0.0549], ["Ga", 0.6683, 0.6689, 0.0529], ["Ga", 0.8311, 0.0002, 0.0529], ["Ga", 0.6684, 0.1674, 0.0533], ["Ga", 0.8336, 0.5014, 0.053], ["Ga", 0.9986, 0.8324, 0.0533], ["Ga", 0.9998, 0.3333, 0.0528], ["N", 0.0, 0.5, 0.0671], ["N", 0.1667, 0.8333, 0.0671], ["N", 0.0, 0.0, 0.0671], ["N", 0.1667, 0.3333, 0.0671], ["N", 0.3333, 0.6667, 0.0671], ["N", 0.3333, 0.1667, 0.0671], ["N", 0.5, 0.5, 0.0671], ["N", 0.6667, 0.8333, 0.0671], ["N", 0.5, 0.0, 0.0671], ["N", 0.6667, 0.3333, 0.0671], ["N", 0.8333, 0.6667, 0.0671], ["N", 0.8333, 0.1667, 0.0671], ["Ga", 0.0, 0.5, 0.1077], ["Ga", 0.1667, 0.8333, 0.1077], ["Ga", 0.0, 0.0, 0.1077], ["Ga", 0.1667, 0.3333, 0.1077], ["Ga", 0.3333, 0.6667, 0.1077], ["Ga", 0.3333, 0.1667, 0.1077], ["Ga", 0.5, 0.5, 0.1077], ["Ga", 0.6667, 0.8333, 0.1077], ["Ga", 0.5, 0.0, 0.1077], ["Ga", 0.6667, 0.3333, 0.1077], ["Ga", 0.8333, 0.6667, 0.1077], ["Ga", 0.8333, 0.1667, 0.1077], ["N", 0.1667, 0.6667, 0.1209], ["N", 0.3333, 1.0, 0.1209], ["N", 0.1667, 0.1667, 0.1209], ["N", 0.3333, 0.5, 0.1209], ["N", 0.5, 0.8333, 0.1209], ["N", 0.5, 0.3333, 0.1209], ["N", 0.6667, 0.6667, 0.1209], ["N", 0.8333, 1.0, 0.1209], ["N", 0.6667, 0.1667, 0.1209], ["N", 0.8333, 0.5, 0.1209], ["N", 0.0, 0.8333, 0.1209], ["N", 1.0, 0.3333, 0.1209], ["Ga", 0.1667, 0.6667, 0.1615], ["Ga", 0.3333, 1.0, 0.1615], ["Ga", 0.1667, 0.1667, 0.1615], ["Ga", 0.3333, 0.5, 0.1615], ["Ga", 0.5, 0.8333, 0.1615], ["Ga", 0.5, 0.3333, 0.1615], ["Ga", 0.6667, 0.6667, 0.1615], ["Ga", 0.8333, 1.0, 0.1615], ["Ga", 0.6667, 0.1667, 0.1615], ["Ga", 0.8333, 0.5, 0.1615], ["Ga", 0.0, 0.8333, 0.1615], ["Ga", 1.0, 0.3333, 0.1615], ["N", 0.0, 0.5, 0.1748], ["N", 0.1667, 0.8333, 0.1748], ["N", 0.0, 0.0, 0.1748], ["N", 0.1667, 0.3333, 0.1748], ["N", 0.3333, 0.6667, 0.1748], ["N", 0.3333, 0.1667, 0.1748], ["N", 0.5, 0.5, 0.1748], ["N", 0.6667, 0.8333, 0.1748], ["N", 0.5, 0.0, 0.1748], ["N", 0.6667, 0.3333, 0.1748], ["N", 0.8333, 0.6667, 0.1748], ["N", 0.8333, 0.1667, 0.1748], ["Ga", 0.0, 0.5, 0.2154], ["Ga", 0.1667, 0.8333, 0.2154], ["Ga", 0.0, 0.0, 0.2154], ["Ga", 0.1667, 0.3333, 0.2154], ["Ga", 0.3333, 0.6667, 0.2154], ["Ga", 0.3333, 0.1667, 0.2154], ["Ga", 0.5, 0.5, 0.2154], ["Ga", 0.6667, 0.8333, 0.2154], ["Ga", 0.5, 0.0, 0.2154], ["Ga", 0.6667, 0.3333, 0.2154], ["Ga", 0.8333, 0.6667, 0.2154], ["Ga", 0.8333, 0.1667, 0.2154], ["N", 0.1667, 0.6667, 0.2286], ["N", 0.3333, 1.0, 0.2286], ["N", 0.1667, 0.1667, 0.2286], ["N", 0.3333, 0.5, 0.2286], ["N", 0.5, 0.8333, 0.2286], ["N", 0.5, 0.3333, 0.2286], ["N", 0.6667, 0.6667, 0.2286], ["N", 0.8333, 1.0, 0.2286], ["N", 0.6667, 0.1667, 0.2286], ["N", 0.8333, 0.5, 0.2286], ["N", 0.0, 0.8333, 0.2286], ["N", 1.0, 0.3333, 0.2286], ["H", 0.3333, 1.0, 0.2498], ["H", 0.1667, 0.1667, 0.2498], ["H", 0.3333, 0.5, 0.2498], ["H", 0.5, 0.8333, 0.2498], ["H", 0.6667, 0.6667, 0.2498], ["H", 0.6667, 0.1667, 0.2498], ["H", 0.8333, 0.5, 0.2498], ["H", 0.0, 0.8333, 0.2498], ["H", 1.0, 0.3333, 0.2498], ["O", 0.0066, 0.5145, 0.9618], ["Er", 0.5775, 0.3921, 0.7066], ["Y", 0.031, 0.1125, 0.7698], ["O", 0.847, 0.1919, 0.9579], ["Y", 0.9393, 0.815, 0.8754], ["O", 0.4348, 0.2462, 0.796], ["Er", 0.2359, 0.6037, 0.8859], ["O", 0.1534, 0.7046, 0.7387], ["O", 0.0704, 0.1266, 0.6848], ["O", 0.107, 0.5151, 0.8478], ["O", 0.8565, 0.6239, 0.9012], ["O", 0.6561, 0.8258, 0.6215], ["O", 0.3572, 0.7999, 0.8604], ["Er", 0.4951, 0.8513, 0.6405], ["Y", 0.389, 0.5123, 0.9353], ["O", 0.9997, 0.383, 0.7444], ["O", 0.0283, 0.9885, 0.62], ["O", 0.9847, 0.004, 0.9621], ["Er", 0.0866, 0.3255, 0.8265], ["O", 0.8995, 0.908, 0.7518], ["O", 0.1966, 0.2378, 0.845], ["Y", 0.2486, 0.1106, 0.7047], ["O", 0.1723, 0.3401, 0.6217], ["Er", 0.8194, 0.8489, 0.9364], ["O", 0.2955, 0.5129, 0.7358], ["O", 0.1027, 0.6821, 0.6662], ["O", 0.7692, 0.3657, 0.8334], ["O", 0.7785, 0.8676, 0.8908], ["O", 0.6095, 0.0654, 0.6635], ["Y", 0.6758, 0.475, 0.9309], ["O", 0.4253, 0.2377, 0.7362], ["O", 0.731, 0.3302, 0.9063], ["Er", 0.7882, 0.2562, 0.7408], ["O", 0.1498, 0.0129, 0.7823], ["O", 0.6344, 0.0269, 0.8407], ["O", 0.3547, 0.9681, 0.8078], ["O", 0.5502, 0.5283, 0.7373], ["Y", 0.5928, 0.9812, 0.7052], ["O", 0.4188, 0.9813, 0.726], ["Er", 0.1729, 0.0268, 0.9441], ["O", 0.3081, 0.1245, 0.9104], ["O", 0.9618, 0.4549, 0.6207], ["Er", 0.0412, 0.8316, 0.6492], ["O", 0.6386, 0.1404, 0.7771], ["O", 0.1717, 0.2188, 0.7363], ["O", 0.0289, 0.8853, 0.9165], ["O", 0.3236, 0.6408, 0.9621], ["O", 0.6561, 0.8176, 0.7172], ["O", 0.4312, 0.9654, 0.6161], ["Er", 0.694, 0.7287, 0.7581], ["O", 0.5292, 0.52, 0.6181], ["Y", 0.0093, 0.1513, 0.6423], ["Y", 0.5842, 0.8758, 0.8763], ["Y", 0.039, 0.3653, 0.938], ["O", 0.9211, 0.1409, 0.8045], ["Y", 0.8653, 0.5493, 0.8075], ["O", 0.6243, 0.7981, 0.7907], ["Y", 0.0408, 0.8032, 0.7584], ["O", 0.495, 0.0154, 0.9631], ["O", 0.3267, 0.6625, 0.6212], ["O", 0.2405, 0.7878, 0.9116], ["O", 0.1754, 0.8538, 0.9631], ["O", 0.8377, 0.6774, 0.958], ["Er", 0.7936, 0.2791, 0.6477], ["O", 0.505, 0.4513, 0.9054], ["O", 0.0794, 0.647, 0.7933], ["O", 0.6454, 0.8394, 0.9589], ["Y", 0.4427, 0.1232, 0.6456], ["Er", 0.2338, 0.8085, 0.7001], ["O", 0.1941, 0.336, 0.9608], ["Y", 0.3743, 0.3872, 0.6466], ["Er", 0.6986, 0.0042, 0.8013], ["Er", 0.1672, 0.5515, 0.7632], ["O", 0.5391, 0.9974, 0.9051], ["O", 0.8694, 0.8224, 0.6708], ["Er", 0.3418, 0.9799, 0.8848], ["O", 0.1612, 0.9218, 0.8548], ["O", 0.6394, 0.2928, 0.6223], ["Er", 0.7019, 0.6799, 0.6426], ["O", 0.2523, 0.9719, 0.6694], ["O", 0.1956, 0.3777, 0.7887], ["Y", 0.3639, 0.3701, 0.7609], ["O", 0.7162, 0.3122, 0.706], ["O", 0.4233, 0.7879, 0.6839], ["O", 0.8264, 0.6448, 0.7725], ["O", 0.0873, 0.898, 0.7166], ["Y", 0.0988, 0.3296, 0.7075], ["O", 0.4465, 0.6991, 0.9065], ["O", 0.2175, 0.4015, 0.9036], ["Y", 0.5708, 0.1819, 0.8267], ["Er", 0.6628, 0.1671, 0.9366], ["Y", 0.1974, 0.7687, 0.8303], ["Er", 0.4191, 0.0805, 0.7663], ["Y", 0.142, 0.5245, 0.6475], ["O", 0.3364, 0.2, 0.6199], ["Er", 0.0341, 0.6831, 0.9331], ["O", 0.6517, 0.3196, 0.9619], ["O", 0.5328, 0.4982, 0.9628], ["O", 0.5662, 0.5458, 0.676], ["Y", 0.3345, 0.2904, 0.8831], ["Y", 0.8756, 0.4676, 0.8747], ["O", 0.2707, 0.4639, 0.6775], ["Er", 0.8942, 0.9431, 0.7074], ["O", 0.8705, 0.6837, 0.6202], ["O", 0.9355, 0.6626, 0.8446], ["O", 0.4212, 0.171, 0.8566], ["O", 0.8269, 0.1082, 0.7217], ["Er", 0.4205, 0.829, 0.9386], ["O", 0.4205, 0.2618, 0.6771], ["O", 0.0368, 0.5129, 0.9065], ["Er", 0.2554, 0.0989, 0.8231], ["O", 0.8347, 0.1498, 0.6206], ["O", 0.983, 0.318, 0.6687], ["Y", 0.4559, 0.6191, 0.704]]}, "definitions": "The barrier for holes is the channel's valence edge less the insulator's, and that for electrons is the insulator's conduction edge less the channel's. By our own rule, the glass's valence edge passes over one filled level for every 20 anions, which in oxides usually puts it 0.2 to 0.7 eV under the highest, and with nitrogen can put it further. Its conduction edge passes over up to as many empty levels that are spread over fewer than ten atoms.", "run_times": ["r²SCAN and HSE06 on the channel's crystal in our DFT code (4 atoms): 11 s on 16 vCPUs (Intel Xeon).", "melt, quench and vibrations of the glass with PET-MAD, 6 runs (100 atoms): 722 to 1,623 s each on 4 vCPUs (Intel Xeon).", "r²SCAN relaxation of the glass in our DFT code, 6 runs (100 atoms): 269 to 690 s each on 16 vCPUs (Intel Xeon).", "levels of the glass in our DFT code, once with HSE06 and twice with dielectric-dependent PBE0, 6 runs (100 atoms): 216 to 736 s each on 16 vCPUs (AMD EPYC, Intel Xeon).", "melt and quench of the insulator on the channel with PET-MAD, 10 runs (282 atoms): 687 to 2,097 s each on 16 vCPUs (AMD EPYC, Intel Xeon).", "r²SCAN relaxation of the stack in our DFT code, 10 runs (372 atoms): 693 to 1,261 s each on 16 vCPUs (Intel Xeon)."]}